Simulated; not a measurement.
{"formula": "HfTi3Fe4", "space_group": "P4/mmm", "property": "optical response and colour of a metal", "method": {"name": "r²SCAN", "program": "dft", "known_error": "In our tests on 21 metals, its reflectance near 633 nm missed the measured one by 4 percentage points in the median, but by 19 to 28 in copper, TiN and AuAl₂, and in an earlier test by 38 in VN."}, "notes": ["The spectrum is that of independent particles, without local fields or spin–orbit coupling. The free electrons' damping isn't calculated, but taken as 0.1 eV. The transitions between bands are smeared by 0.1 eV, and their lifetimes, which would smooth peaks and dips, are left out.", "A reflectance is a flat surface's at normal incidence, and the colour is that of its mirror reflection in daylight. They and ε are means over polarisations. The film is free-standing and has that mean ε, and the sunlight is AM1.5G. The sphere is far smaller than the wavelength, and a value for a range is a mean over photon energy.", "The lowest plasmon is taken as the first energy at which ε₁ rises through zero with an ε₂ under 2, or under 5 if that zero is sharp. The strongest peak of energy loss can lie far higher. Over 8 eV ε₁ often grazes zero, so the plasmon can be many eV wide, and another zero could have counted. Its energy hasn't been tested against measurement.", "The remaining notes are on the crystal's structure and ground state.", "r²SCAN puts the magnetic metals Cr, Fe and Co too low in energy beside many of their compounds, so one that has been made can seem unstable, most of all where that element is among its competing phases."], "values": {"unscreened_plasma_energy_of_free_electrons_eV": 3.19, "polarisation_of_plasmon_and_onset": "none, as they are those of the mean ε", "lowest_plasmon_eV": 10.26, "interband_onset_eV": null, "reflectance_percent": {"450 nm": 58, "550 nm": 58, "633 nm": 58, "650 nm": 57}, "permittivity_at_633_nm": {"ε1": 22, "ε2": 35}, "interband_ε2": {"0.5 eV": 19, "0.75 eV": 21, "1 eV": 19, "1.25 eV": 18, "1.5 eV": 22, "2 eV": 36, "3 eV": 33, "5 eV": 12}, "colour_CIELAB": {"L*": 81, "a*": 1, "b*": 0, "C*": 1}, "sunlight_absorbed_by_an_opaque_piece_percent": 45, "daylight_through_a_10_nm_film_percent": 12, "width_of_hyperbolic_range_eV": 0.0, "absorption_of_a_small_sphere_in_water_um2_per_um3": {"400 to 700 nm": 6.8, "700 to 1350 nm": 2.7}, "mean_interband_ε2_from_800_to_2500_nm": 20}, "structure": {"cell": {"a": 4.225, "c": 5.978}, "sites": [["Hf", "1a", 0, 0, 0], ["Ti", "1b", 0, 0, 0.5], ["Ti", "1c", 0.5, 0.5, 0], ["Ti", "1d", 0.5, 0.5, 0.5], ["Fe", "4i", 0, 0.5, 0.2576]], "relaxed_in": "r²SCAN", "starting_structure": "a calculated one from the Alexandria database"}, "ground_state": {"method": "r²SCAN", "program": "dft", "energy_above_hull_meV_per_atom": 47, "magnetic_order": "none"}, "notes_on_the_results": {"notes": ["The mean ε₁ first rises through zero at 0.59 eV, but with an ε₂ of 25 that is too damped to count as a plasmon. The lowest zero that is sharp, or has little loss, is the plasmon at 10.26 eV.", "Up to 8 eV, the mean ε₂ of the transitions between bands has local peaks of 36 at 2.1 eV and 21 at 4.2 eV. It is already over 1 at 0.3 eV, the lowest energy that is looked at, so no onset is given. A clear window, in which it stays under 1 just above the plasmon, is looked for only where the plasmon lies under 5 eV.", "Between 0.5 and 5 eV, a small sphere of it in water absorbs with its most prominent peak at 3.87 eV, where its cross-section for each volume is 26 μm² per μm³ and ε is −0.59 + 15i for the polarisation that absorbs most. By 5 eV that cross-section has risen further, to 39. The sphere's plasmon needs ε₁ near −3.5 and a small ε₂.", "From 3.92 eV to 4.13 eV, ε₁ is negative for one polarisation and positive for another, and that is the widest of several such stretches. But to count as hyperbolic it has to be larger in size than ε₂ in both, and no such range is 0.05 eV wide. Within that stretch it comes nearest at 3.97 eV, where ε is −0.82 + 17i across c and 0.77 + 16i along c."]}, "run_times": {"this_property": ["r²SCAN single point with independent-particle optics (8 atoms, 500 k-points, 137 bands, k·p interpolation between the k-points): 1.7 min on 4 vCPUs (AMD EPYC)."]}}